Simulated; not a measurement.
{"material": "amorphous Zn₆₅In₃₅ oxide", "nominal_atomic_percent": {"In": 16.09, "O": 54.02, "Zn": 29.89}, "how_its_cells_were_made": "The learned potential PET-MAD-S 1.6 cooled 6 melts of about 100 atoms (starting temperature 2900 to 3200 K) at 65 to 190 K/ps, with its pressure corrected to DFT's, to 45% of their starting temperature, and then to 300 K in a few ps. VASP, in r²SCAN+rVV10 without spin, then relaxed each glass's atoms and volume at 0 K. Springs kept the hot anions from pairing. So fast a quench leaves more disorder than a real glass has, and the composition may really crystallise or unmix.", "cell": "Number 6 of 6. One cell's values scatter about the glass's.", "atoms_in_the_cell": {"In": 16, "O": 54, "Zn": 30}, "structure": {"method": "A learned potential's quench, last relaxed in r²SCAN+rVV10 by our DFT code.", "cubic_cell_side_angstrom": 10.824, "positions_angstrom": {"In": [[9.92, 5.64, 8.87], [4.95, 8.27, 8.41], [3.45, 2.19, 1.35], [0.34, 9.46, 5.51], [4.98, 2.03, 9.62], [7.16, 5.38, 6.74], [0.78, 1.62, 3.73], [1.14, 7.48, 0.34], [10.49, 9.55, 9.26], [6.33, 0.3, 2.77], [2.5, 0.27, 8.73], [2.81, 7.6, 5.0], [6.25, 3.88, 1.77], [3.95, 9.43, 0.32], [9.93, 4.41, 1.04], [4.07, 2.95, 4.67]], "O": [[10.34, 8.76, 3.53], [6.84, 1.12, 9.54], [10.66, 4.64, 7.1], [10.56, 0.59, 2.22], [5.51, 1.87, 1.61], [0.76, 0.37, 10.14], [6.13, 9.24, 6.99], [2.09, 6.28, 3.49], [0.08, 3.48, 2.96], [8.76, 6.74, 7.38], [4.69, 7.5, 4.15], [7.2, 1.17, 6.29], [5.77, 8.81, 10.29], [2.43, 5.24, 8.1], [2.31, 9.6, 4.77], [7.03, 6.62, 5.03], [6.97, 9.75, 4.24], [10.11, 8.79, 0.37], [2.74, 6.19, 0.29], [8.28, 3.87, 5.58], [7.73, 7.69, 2.37], [0.31, 4.26, 10.09], [8.02, 1.5, 3.54], [3.67, 7.4, 6.93], [0.41, 7.41, 9.14], [10.61, 6.33, 1.48], [7.88, 10.57, 1.34], [5.84, 6.26, 8.3], [8.23, 4.42, 2.36], [10.53, 0.78, 5.26], [5.39, 5.85, 2.15], [4.85, 9.63, 2.25], [2.4, 0.92, 2.6], [8.45, 9.74, 8.86], [9.08, 9.31, 5.89], [3.64, 0.61, 10.63], [8.57, 5.87, 10.51], [0.8, 10.13, 7.56], [5.88, 3.67, 3.83], [2.0, 3.1, 5.18], [9.53, 1.74, 8.21], [6.27, 3.76, 10.5], [1.49, 2.13, 8.13], [9.8, 5.93, 4.26], [0.95, 7.47, 6.09], [9.3, 2.56, 0.26], [3.47, 3.26, 10.42], [4.98, 4.54, 6.01], [3.25, 3.79, 2.75], [4.75, 0.92, 4.59], [4.29, 1.03, 7.86], [2.13, 9.05, 1.26], [3.08, 8.99, 9.16], [8.01, 4.22, 8.38]], "Zn": [[1.61, 3.77, 7.09], [7.89, 2.79, 9.79], [5.4, 5.61, 4.28], [6.85, 5.42, 9.71], [7.03, 2.56, 4.89], [0.22, 1.16, 7.06], [5.4, 0.35, 6.43], [1.61, 4.45, 3.73], [9.25, 3.27, 7.12], [1.93, 7.33, 7.91], [8.87, 1.48, 1.76], [5.74, 7.84, 2.41], [2.29, 4.68, 9.96], [8.48, 8.49, 4.14], [10.23, 6.29, 6.07], [8.01, 6.06, 3.39], [1.22, 10.74, 1.16], [9.38, 3.98, 4.03], [3.45, 5.67, 1.96], [3.52, 10.4, 3.57], [9.57, 9.73, 2.0], [7.2, 10.14, 10.42], [4.17, 5.5, 7.43], [7.92, 0.62, 7.98], [0.08, 2.23, 9.7], [8.05, 8.55, 7.35], [5.95, 8.41, 5.26], [8.45, 0.21, 5.06], [8.87, 7.34, 0.84], [0.26, 7.0, 3.25]]}}, "density": {"method": "The volume that VASP's r²SCAN+rVV10 gave after the learned potential's quench.", "known_error": "It was 4% from the measured density (root mean square) in 45 oxide glasses and dense films.", "g_per_cm3": 6.1}, "thermal_conductivity": {"method": "Calculated by the harmonic theory of Allen and Feldman, in r²SCAN+rVV10 without spin, by our plane-wave PAW DFT code. That relaxed the cell's atoms again at its volume, to 0.003 eV/Å, and found its force constants by perturbation theory, at 500 eV and Γ. They were interpolated to 4×4×4 wavevectors, with the long-ranged forces of the Born charges. A mode's diffusivity sums its couplings to the others by the heat flux, and we gave that sum's delta function a Gaussian's standard deviation of 0.96 meV, which is four spacings of the lower half of the modes. The modes have Bose–Einstein statistics, and the structure is frozen at every temperature. Anharmonicity, the long free paths of sound waves, any electrons' heat and a film's interfaces are left out.", "known_error": "It usually reads low, and it failed its check on films. For about 55 bulk oxide glasses at room temperature, it gave a median 0.8 of the measured value, and 0.65 to 1.1 for eight in ten. About a quarter of those were measured as diffusivities, which we multiplied by our own heat capacities. For 19 oxide and nitride films the median was 0.8 too, but that range was 0.5 to 1.6, and it predicted the changes between one laboratory's films no better than assuming none. In–Zn and In–Ga–Zn oxides read 0.45 to 0.75, and no oxide of Hf or Zr could be checked. Other temperatures are nearly unchecked, and the cold values can be much lower still, as Si₃N₄'s was at 100 K.", "at_300_k_w_per_m_k": 0.789, "along_x_y_and_z_at_300_k_w_per_m_k": [0.808, 0.754, 0.805], "by_temperature_w_per_m_k": {"100 K": 0.455, "150 K": 0.59, "200 K": 0.683, "250 K": 0.746, "300 K": 0.789, "400 K": 0.84, "500 K": 0.867, "600 K": 0.883}}, "dielectric_response": {"method": "Perturbation theory in r²SCAN+rVV10 by our DFT code, on a shifted 2×2×2 mesh, with the ions' part from the harmonic modes at Γ. One soft mode can dominate that part in a cell.", "known_error": "These weren't themselves checked against measurements. In 356 oxide cells both constants were a median 2% above those of a method in VASP, whose static constant erred by about 25% against measured oxides. That one was 1.6 to 1.8 times too high for five of nine films with much La or Zr, and only 0.4 to 0.6 of the four highest measured constants, those of Nb₂O₅, SrTa₂O₆, LaLuO₃ and a bismuth borate.", "electronic_dielectric_constant": 4.47, "static_dielectric_constant": 12.8, "mean_born_charges_e": {"In": 3.15, "O": -2.1, "Zn": 2.1}}, "notes_on_the_results": {"remarks": ["1 of the 6 melts showed Bragg peaks at first, and ended amorphous only when cooled again, faster."]}, "run_times": ["r²SCAN+rVV10 relaxation, perturbation theory with a field and Allen–Feldman sums in our DFT code (100 atoms): 628 s on 16 vCPUs (AMD EPYC)."]}